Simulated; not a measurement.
{"material": "AlN with Mg on 25% of the cation sites and Ta on 12.5% of the cation sites, as a (0001) film at -1% biaxial strain", "series": ["AlN with 2n Mg on cation sites and n Ta on cation sites, in a cell of 48 formula units, as a film at -1% strain: the number n changes", "AlN with 12 Mg on cation sites and 6 Ta on cation sites, in a cell of 48 formula units, as a film: the strain changes"], "method": "Plane-wave PAW DFT in our DFT code, with static nuclei, in a neutral periodic cell of 48 formula units, Al30Mg12Ta6N48. Structures were searched with the learned potential PET-MAD, which also proposed the steps, and relaxed on r²SCAN+rVV10's forces at the k-point (¼, ¼, ¼). Values in r²SCAN, PBEsol and LDA are each relaxed again in that functional, on its own lattice, and HSE06's are single points on the r²SCAN+rVV10 structures. Energies, gaps and charges are taken on four k-points that include Γ, after a search for lower electronic states, which also tries spin in the main method, and in the others if the gap is narrow. A gap is between the last filled and the first empty level there, a defect's included. The smooth cutoff is centred at 570 eV, or 510 eV in HSE06. The film is a bulk cell with no surfaces, whose plane is held at this strain from the same composition's stress-free wurtzite phase (positive is tensile). Its height is free. The cations are in one fixed quasi-random arrangement. Coordinations are Hoppe's effective ones, with their weighted bond lengths. The layered structure is the wurtzite's own cell, relaxed with each column's mean buckling held at zero, so it needn't be a minimum. Two cells' levels are lined up by the mean electrostatic potential at their N atoms. There is no vibrational, surface or interface energy.", "known_errors": ["The checks against measurements give mean differences, for r²SCAN+rVV10 unless another method is named. Our marks were set beforehand. A value's is in brackets, and changes between compositions or stresses have to be within 50% of their size, with 80% going the right way.", "The lattice constant a, against AlScN and GaScN films: 0.8% off on 13 values (mark 1%); the changes are 31% off; 9 of 9 go the right way. This met our marks.", "The ratio c/a, against AlScN, AlBN, GaScN and ZnMgO films: 0.9% off on 20 values (mark 1.5%); the changes are 33% off; 12 of 12 go the right way. This met our marks.", "The HSE06 gap, against AlScN, AlBN, AlYN and ZnMgO films: 12% off on 13 values (mark 10%); the changes are 39% off; 7 of 8 go the right way. This missed our marks.", "The dopant's share past which rock salt is lower than wurtzite, against where it first appears in films: 33% off on 4 values (mark 25%). This missed our marks. It's 49% against 35 to 40% in AlScN, 37% against 58% in ZnMgO, and 19% against 30% in AlCrN.", "Other dopants weren't checked, nor the effects of vacancies or strain.", "VASP's r²SCAN+rVV10 differs by 1% on 7 energies (of 339 meV per formula unit on average).", "In undoped crystals, on 33 energies (of 350 meV per formula unit on average), the differences from the RPA are 3% for r²SCAN+rVV10, 5% for r²SCAN, 9% for PBEsol, 6% for LDA and 4% for HSE06.", "A doped cell's stress-free phases are searched twice, the second time harder. So a lower form may remain.", "Another quasi-random arrangement of the dopants changed 36 energies between phases by 5% on average, and 27 meV per formula unit at most."], "energy_over_the_wurtzite_phase_meV_per_formula_unit": {"layered hexagonal (held flat)": {"r²SCAN+rVV10": 296.4, "r²SCAN": 304.4, "PBEsol": 264.3, "LDA": 260.9, "HSE06": 298.2, "methods_agree_on_the_sign": "yes"}}, "lowest_of_these": {"r²SCAN+rVV10": "wurtzite", "r²SCAN": "wurtzite", "PBEsol": "wurtzite", "LDA": "wurtzite", "HSE06": "wurtzite"}, "changes": {"from": "AlN with Mg on 25% of the cation sites and Ta on 12.5% of the cation sites, as a (0001) film at 0% biaxial strain", "the layered hexagonal (held flat) phase's energy over the wurtzite phase's, in meV per formula unit": {"r²SCAN+rVV10": 70.6, "r²SCAN": 69.4, "PBEsol": 68.5, "LDA": 71.1, "HSE06": 69.4, "methods_agree_on_the_sign": "yes"}, "the wurtzite phase's gap, in eV": {"r²SCAN+rVV10": -0.05, "r²SCAN": -0.05, "PBEsol": -0.05, "LDA": -0.04, "HSE06": -0.05, "methods_agree_on_the_sign": "yes"}, "the wurtzite phase's last filled and first empty levels, in eV": {"HSE06": [0.05, 0.0]}}, "phases": {"wurtzite": {"search": "PET-MAD relaxed 17 starts, of which 17 kept this phase, and r²SCAN+rVV10 refined 1.", "r²SCAN+rVV10": {"a_A": 3.185, "c_A": 5.097, "c_over_a": 1.6, "mean_u": 0.3825, "least_and_most_buckling_of_a_column_A": [0.43, 0.73], "volume_per_cation_site_A3": 22.39, "by_element": {"Al": {"coordination": 3.9, "bond_A": 1.889, "bader_charge_e": 2.5}, "Ta": {"coordination": 3.9, "bond_A": 1.942, "bader_charge_e": 2.5}, "Mg": {"coordination": 3.9, "bond_A": 2.033, "bader_charge_e": 1.69}, "N": {"coordination": 3.8, "bond_A": 1.925, "bader_charge_e": -2.29}}, "mean_stress_in_the_plane_GPa": -3.5}, "r²SCAN": {"a_A": 3.189, "c_A": 5.109}, "PBEsol": {"a_A": 3.194, "c_A": 5.103}, "LDA": {"a_A": 3.169, "c_A": 5.054}, "gap_eV": {"r²SCAN+rVV10": 1.86, "r²SCAN": 1.87, "PBEsol": 1.57, "LDA": 1.55, "HSE06": 2.7}}, "layered hexagonal (held flat)": {"r²SCAN+rVV10": {"a_A": 3.185, "c_A": 4.518, "c_over_a": 1.419, "mean_u": 0.5, "least_and_most_buckling_of_a_column_A": [0.0, 0.0], "volume_per_cation_site_A3": 19.85, "by_element": {"Al": {"coordination": 3.6, "bond_A": 1.831, "bader_charge_e": 2.52}, "Ta": {"coordination": 4.0, "bond_A": 1.938, "bader_charge_e": 2.51}, "Mg": {"coordination": 3.7, "bond_A": 1.955, "bader_charge_e": 1.69}, "N": {"coordination": 3.6, "bond_A": 1.869, "bader_charge_e": -2.31}}, "mean_stress_in_the_plane_GPa": -33.4}, "r²SCAN": {"a_A": 3.189, "c_A": 4.538}, "PBEsol": {"a_A": 3.194, "c_A": 4.508}, "LDA": {"a_A": 3.169, "c_A": 4.458}, "gap_eV": {"r²SCAN+rVV10": 0.93, "r²SCAN": 0.96, "PBEsol": 0.66, "LDA": 0.61, "HSE06": 1.6}, "last_filled_and_first_empty_levels'_shifts_from_the_wurtzite_phase_eV": {"HSE06": [0.37, -0.73]}}}, "r²SCAN+rVV10_structure_of_the_wurtzite_phase": {"cell_A": [[9.556, 0.0, 0.0], [0.0, 11.034, 0.0], [0.0, 0.0, 10.194]], "fractional_positions": {"Al": "0.9969 0.0021 0.9878; 0.1666 0.2506 0.9922; 0.9914 0.0021 0.5052; 0.1650 0.2562 0.5001; 0.9921 0.1676 0.7540; 0.1568 0.4201 0.7568; 0.9963 0.6634 0.2500; 0.1681 0.9241 0.2483; 0.9954 0.4894 0.5036; 0.9860 0.6613 0.7504; 0.1592 0.9260 0.7595; 0.3384 0.1668 0.2593; 0.5059 0.4083 0.2542; 0.5056 0.2507 0.4918; 0.3364 0.4893 0.9984; 0.5104 0.7518 0.9898; 0.5047 0.9284 0.2597; 0.5061 0.9166 0.7565; 0.8261 0.2503 0.9878; 0.6636 0.1619 0.2542; 0.6669 0.0003 0.5010; 0.8283 0.2520 0.5050; 0.6721 0.1625 0.7517; 0.8309 0.4165 0.7513; 0.6651 0.4961 0.9923; 0.8287 0.9200 0.2552; 0.6742 0.4928 0.5051; 0.8299 0.7541 0.5038; 0.6735 0.6624 0.7581; 0.8323 0.9188 0.7531", "Ta": "0.9990 0.1658 0.2437; 0.1626 0.7523 0.4900; 0.3328 0.1658 0.7420; 0.3325 0.6660 0.2365; 0.3276 0.6692 0.7656; 0.6742 0.6651 0.2434", "Mg": "0.1616 0.4168 0.2521; 0.9981 0.5005 0.9986; 0.1540 0.7582 0.9997; 0.3369 0.9988 0.0024; 0.5061 0.2512 0.0022; 0.3389 0.0028 0.4916; 0.5081 0.4165 0.7550; 0.3351 0.4883 0.5002; 0.5106 0.7506 0.5042; 0.6697 0.0005 0.9979; 0.8369 0.4161 0.2504; 0.8427 0.7528 0.9881", "N": "0.9982 0.9959 0.1893; 0.1715 0.2370 0.1821; 0.9982 0.1654 0.4385; 0.1541 0.4127 0.4505; 0.9992 0.0048 0.6879; 0.1572 0.2522 0.6900; 0.9996 0.1712 0.9418; 0.1770 0.4096 0.9391; 0.9996 0.5126 0.1960; 0.1602 0.7562 0.2099; 0.9934 0.6658 0.4453; 0.1490 0.9180 0.4363; 0.9969 0.4991 0.6902; 0.1617 0.7588 0.6830; 0.0071 0.6642 0.9216; 0.1581 0.9277 0.9374; 0.3343 0.0011 0.2112; 0.5012 0.2457 0.2072; 0.3298 0.1821 0.4454; 0.5164 0.4138 0.4391; 0.3326 0.9927 0.6983; 0.5057 0.2396 0.6811; 0.3264 0.1721 0.9263; 0.5001 0.4249 0.9510; 0.3453 0.4989 0.1915; 0.5030 0.7584 0.1886; 0.3315 0.6685 0.4277; 0.5137 0.9179 0.4391; 0.3197 0.5095 0.7031; 0.4997 0.7435 0.7055; 0.3402 0.6625 0.9578; 0.5011 0.9056 0.9348; 0.6691 0.9999 0.2030; 0.8294 0.2382 0.1824; 0.6721 0.1651 0.4424; 0.8335 0.4114 0.4516; 0.6671 0.9975 0.6882; 0.8342 0.2487 0.6895; 0.6736 0.1697 0.9292; 0.8222 0.4109 0.9355; 0.6585 0.5016 0.1860; 0.8403 0.7564 0.2009; 0.6815 0.6577 0.4326; 0.8352 0.9169 0.4432; 0.6785 0.5078 0.6871; 0.8288 0.7530 0.6876; 0.6636 0.6606 0.9439; 0.8439 0.9241 0.9308"}}, "run_times": ["one phase's search with PET-MAD, and its r²SCAN+rVV10 relaxations in our DFT code, 2 runs (96 atoms): 169 to 267 s each on 8 vCPUs (AMD EPYC).", "one phase's r²SCAN+rVV10 relaxations in our DFT code as a clamped film, with starts and steps from PET-MAD (96 atoms): 158 s on 8 vCPUs (AMD EPYC).", "one route's r²SCAN+rVV10 relaxations and elastic bands in our DFT code, with starts and steps from PET-MAD (96 atoms): 674 s on 8 vCPUs (AMD EPYC).", "r²SCAN+rVV10 single points in our DFT code, with a search for lower electronic states and Bader charges (96 atoms): 898 s on 8 vCPUs (AMD EPYC).", "the phases, bands and saddle relaxed again in r²SCAN, in our DFT code, with steps from PET-MAD (96 atoms): 563 s on 8 vCPUs (Intel Xeon).", "r²SCAN single points in our DFT code, with a search for lower electronic states (96 atoms): 214 s on 8 vCPUs (AMD EPYC).", "the phases, bands and saddle relaxed again in PBEsol, in our DFT code, with steps from PET-MAD (96 atoms): 443 s on 8 vCPUs (AMD EPYC).", "PBEsol single points in our DFT code, with a search for lower electronic states (96 atoms): 348 s on 8 vCPUs (Intel Xeon).", "the phases, bands and saddle relaxed again in LDA, in our DFT code, with steps from PET-MAD (96 atoms): 712 s on 8 vCPUs (AMD EPYC).", "LDA single points in our DFT code, with a search for lower electronic states (96 atoms): 252 s on 8 vCPUs (AMD EPYC).", "HSE06 single points in our DFT code, with a search for lower electronic states (96 atoms): 59 s on one H100."]}